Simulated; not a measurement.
{"formula": "K2PbGeO4", "space_group": "Pmn2_1", "property": "orbital make-up of the electronic states", "method": {"name": "r²SCAN, with Löwdin's projections of the states", "program": "our DFT code", "known_error": "In our tests on 61 crystals, our DFT code and VASP agreed within 0.05 eV on a centre and 1 point on a share nine times in ten, but another choice of orbitals often changes a share by 10 to 60% of itself, and typically moves a centre by 0.1 eV, or by 0.3 for an early metal's d and 0.7 for a metal's p."}, "notes": ["Our DFT code projects the states on free atoms' orbitals, made orthogonal by Löwdin's method, and our own script averages over energy, so counts and shares are approximate.", "A shell's centre is the mean energy of the middle 80% of its filled states, over all its element's atoms, and its marks are the means around their 10% and 90% points. Its count includes its share of the bonds, so a formally empty shell has one too.", "What a shell has below the lowest energy that is counted, as in the 2s bands of N, O and F, is left out, so its count can be short.", "Energies are from the valence-band top, and states are counted down to −12 eV, or −17 for K 3p, Pb 6s and Ge 4s. A shell may have gaps between its marks, so its centre is a mean and needn't be a level. Weight in a distant band can pull a mark far out, and the centre too.", "The shares of the highest filled and the lowest empty state are means over any states that are degenerate with them. Those within 0.3 eV can differ, since a flatter band nearby can outweigh that state.", "The rest of the states lies in shells that aren't named, such as most elements' outer s, or in no orbital, as between the atoms. At the lowest empty state it is so large that the named shells are a poor description. Most metals' empty p shells aren't projected on, so their neighbours' counts and shares take in part of that weight.", "These states are calculated without spin–orbit coupling, which would split Pb 6p.", "The remaining notes are on the crystal's structure and ground state.", "The gap in r²SCAN is typically 20 to 30% too narrow, by our tests.", "With spin–orbit coupling a gap in r²SCAN is usually too narrow, so it needn't be nearer the real one than the gap without."], "values": {"filled_shells": {"K 3p": {"electrons_per_atom": 6.0, "centre_eV": -12.18, "lower_mark_eV": -12.3, "upper_mark_eV": -12.1}, "Pb 6s": {"electrons_per_atom": 1.7, "centre_eV": -5.85, "lower_mark_eV": -7.9, "upper_mark_eV": -0.7}, "Pb 6p": {"electrons_per_atom": 1.1, "centre_eV": -2.47, "lower_mark_eV": -4.5, "upper_mark_eV": -0.6}, "Ge 4s": {"electrons_per_atom": 0.6, "centre_eV": -6.54, "lower_mark_eV": -8.3, "upper_mark_eV": -4.9}, "Ge 4p": {"electrons_per_atom": 1.0, "centre_eV": -3.44, "lower_mark_eV": -4.4, "upper_mark_eV": -2.0}, "O 2p": {"electrons_per_atom": 5.1, "centre_eV": -1.93, "lower_mark_eV": -4.8, "upper_mark_eV": -0.7}}, "shares_within_0.3_eV_of_the_valence_band_top_percent": {"O 2p": 76, "Pb 6s": 11, "Pb 6p": 7, "Ge 4p": 1, "the rest": 4}, "shares_within_0.3_eV_of_the_conduction_band_bottom_percent": {"Pb 6p": 49, "O 2p": 11, "Ge 4s": 4, "Pb 6s": 2, "Ge 4p": 1, "the rest": 33}, "shares_of_the_highest_filled_state_percent": {"O 2p": 78, "Pb 6s": 12, "Pb 6p": 6, "the rest": 4}, "shares_of_the_lowest_empty_state_percent": {"Pb 6p": 41, "O 2p": 10, "Ge 4s": 5, "Pb 6s": 2, "Ge 4p": 1, "the rest": 40}}, "structure": {"cell": {"a": 8.015, "b": 6.603, "c": 5.605}, "sites": [["K", "4b", 0.2408, 0.1852, 0], ["Pb", "2a", 0, 0.7091, 0.0036], ["Ge", "2a", 0, 0.3521, 0.5261], ["O", "2a", 0, 0.4152, 0.8376], ["O", "2a", 0, 0.5879, 0.3701], ["O", "4b", 0.1843, 0.216, 0.4763]], "relaxed_in": "r²SCAN", "starting_structure": "a calculated one from the Alexandria database"}, "ground_state": {"method": "r²SCAN", "program": "our DFT code", "energy_above_hull_meV_per_atom": 31, "magnetic_order": "none"}, "notes_on_the_results": {"notes": ["The highest energy at which K 3p holds most of the states is −12.04 eV, and the next band begins 3.75 eV above that."]}, "run_times": {"this_property": ["Our DFT code, r²SCAN single point with density of states (16 atoms, 60 k-points, 630-point k-mesh for the density of states): 34 s on 16 vCPUs (AMD EPYC)."]}}